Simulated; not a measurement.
{"formula": "La3Y2Mg", "space_group": "P4/mmm", "property": "optical response and colour of a metal", "method": {"name": "r²SCAN", "program": "dft", "known_error": "In our tests on 21 metals, its reflectance near 633 nm missed the measured one by 4 percentage points in the median, but by 19 to 28 in copper, TiN and AuAl₂, and in an earlier test by 38 in VN."}, "notes": ["The spectrum is that of independent particles, without local fields or spin–orbit coupling. The free electrons' damping isn't calculated, but taken as 0.1 eV. The transitions between bands are smeared by 0.1 eV, and their lifetimes, which would smooth peaks and dips, are left out.", "A reflectance is a flat surface's at normal incidence, and the colour is that of its mirror reflection in daylight. They and ε are means over polarisations. The film is free-standing and has that mean ε, and the sunlight is AM1.5G. The sphere is far smaller than the wavelength, and a value for a range is a mean over photon energy.", "The lowest plasmon is taken as the first energy at which ε₁ rises through zero with an ε₂ under 2, or under 5 if that zero is sharp. The strongest peak of energy loss can lie far higher. Over 8 eV ε₁ often grazes zero, so the plasmon can be many eV wide, and another zero could have counted. Its energy hasn't been tested against measurement.", "The remaining notes are on the crystal's structure and ground state.", "r²SCAN can give a metal moments that are too large, or that the real one lacks, and can choose the wrong order."], "caution": "Some of these results are doubtful; see the notes after them.", "values": {"unscreened_plasma_energy_of_free_electrons_eV": 2.71, "least_unscreened_plasma_energy_over_polarisations_eV": 1.45, "polarisation_of_plasmon_and_onset": "across c", "lowest_plasmon_eV": 10.45, "interband_onset_eV": null, "reflectance_percent": {"450 nm": 59, "550 nm": 58, "633 nm": 60, "650 nm": 60}, "permittivity_at_633_nm": {"ε1": -5.9, "ε2": 19}, "interband_ε2": {"0.5 eV": 66, "0.75 eV": 49, "1 eV": 39, "1.25 eV": 32, "1.5 eV": 27, "2 eV": 18, "3 eV": 9.6, "5 eV": 3.3}, "plasmonic_quality_−ε1/ε2_at_633_nm": 0.31, "colour_CIELAB": {"L*": 81, "a*": 1, "b*": -1, "C*": 1}, "sunlight_absorbed_by_an_opaque_piece_percent": 38, "daylight_through_a_10_nm_film_percent": 25, "width_of_hyperbolic_range_eV": 0.0, "absorption_of_a_small_sphere_in_water_um2_per_um3": {"400 to 700 nm": 18, "700 to 1350 nm": 5.0}, "mean_interband_ε2_from_800_to_2500_nm": 40}, "structure": {"cell": {"a": 3.849, "c": 14.043}, "sites": [["La", "1a", 0, 0, 0], ["La", "2g", 0, 0, 0.3525], ["Y", "2h", 0.5, 0.5, 0.1738], ["Mg", "1d", 0.5, 0.5, 0.5]], "relaxed_in": "r²SCAN", "starting_structure": "a calculated one from the Alexandria database"}, "ground_state": {"method": "r²SCAN", "program": "dft", "energy_above_hull_meV_per_atom": 38, "magnetic_order": "ferromagnetic"}, "notes_on_the_results": {"notes": ["The free electrons' plasma energy is 2.71 eV (3.2 across c and 1.4 along c). The plasmon is given for light polarised across c, where the crystal conducts best. With the transitions between bands, the lowest plasmon lies at 10.45 eV, where that polarisation's ε₁ rises through zero and ε₂, with the free electrons' part, is 0.49.", "For light polarised across c, the ε₂ of the transitions between bands is already over 1 at 0.3 eV, the lowest energy that is looked at, so no onset is given. A clear window, in which it stays under 1 just above the plasmon, is looked for only where the plasmon lies under 5 eV.", "At 633 nm, depending on the polarisation, it reflects 59% across c and 61% along c, a contrast of 2 points.", "The absorption of a small sphere of it in water has no strong, clear peak between 0.5 and 5 eV, but rises to 148 μm² per μm³ by 5 eV. The sphere's plasmon needs ε₁ near −3.5 and a small ε₂.", "From 0.3 eV, the lowest energy that is looked at, to 1.23 eV, ε₁ is negative for one polarisation and positive for another. But to count as hyperbolic it has to be larger in size than ε₂ in both, and no such range is 0.05 eV wide. Within that stretch it comes nearest at 0.30 eV, where ε is −40 + 98i across c and 53 + 100i along c.", "These are the figures of the magnetic order that is given, and can change much with that order. The plasma energy and colour can be far off if the moments are false. Its magnetic order, with its orbitals, has less symmetry than the structure, and so adds to any difference between polarisations. Domains, or warmth, would average that part out. r²SCAN misplaces the f levels of La, so the transitions from or to them are unreliable.", "The remaining notes are on the crystal's structure and ground state.", "In its magnetic order, a distortion shifts atoms by up to 0.04 Å, which is averaged out in the structure that is given."]}, "run_times": {"this_property": ["r²SCAN single point with independent-particle optics (6 atoms, 486 k-points, 137 bands, k·p interpolation between the k-points, spin-polarised): 4.4 min on 4 vCPUs (AMD EPYC)."]}}